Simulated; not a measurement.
{"formula": "CuAu8Zn2", "space_group": "C2/m", "property": "Bader charges", "method": {"name": "r²SCAN, with Bader's analysis of the density", "program": "our DFT code", "known_error": "In our tests on over 100 crystals, our DFT code's and VASP's mean charges of an element differed by 0.01 e in the median, and by about 0.3 e at most, in perchlorates, where our DFT code's match a calculation with all the electrons."}, "notes": ["Sites are numbered by element in the order of the structure's list, and are given only where an element's atoms differ by 0.05 e or more.", "A Bader charge is not an oxidation state: in a salt it's usually smaller, and in an alloy it also counts how the atoms share the space.", "Our own script averages the atoms' charges, and gives any maximum of the density on a bond between two like atoms of a non-metal or metalloid to those atoms.", "Electrons between the atoms, as in an electride, count as an atom's unless the density has a maximum there.", "The values leave out spin–orbit coupling."], "values": {"mean_charges_e": {"Cu": 0.42, "Au": -0.22, "Zn": 0.69}, "charges_of_unlike_sites_e": {"Au1": -0.26, "Au2": -0.22, "Au3": -0.26, "Au4": -0.16}, "mean_basin_volumes_Å3": {"Cu": 11.6, "Au": 18.3, "Zn": 11.1}}, "structure": {"cell": {"a": 14.237, "b": 4.14, "c": 6.477, "beta": 109.08}, "sites": [["Cu", "2a", 0, 0, 0], ["Au", "4i", 0.1005, 0, 0.4517], ["Au", "4i", 0.1763, 0, 0.9231], ["Au", "4i", 0.3538, 0, 0.7966], ["Au", "4i", 0.4577, 0, 0.266], ["Zn", "4i", 0.2808, 0, 0.3517]], "relaxed_in": "r²SCAN", "starting_structure": "a calculated one from the Alexandria database"}, "ground_state": {"method": "r²SCAN", "program": "our DFT code", "energy_above_hull_meV_per_atom": 21, "magnetic_order": "none"}, "run_times": {"this_property": ["Our DFT code, r²SCAN single point with Bader charges (11 atoms, 512 k-points): 20 s on 16 vCPUs (AMD EPYC)."]}}